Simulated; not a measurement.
{"formula": "VMo4", "space_group": "R-3m", "property": "optical response and colour of a metal", "method": {"name": "r²SCAN", "program": "dft", "known_error": "In our tests on 21 metals, its reflectance near 633 nm missed the measured one by 4 percentage points in the median, but by 19 to 28 in copper, TiN and AuAl₂, and in an earlier test by 38 in VN."}, "notes": ["The spectrum is that of independent particles, without local fields or spin–orbit coupling. The free electrons' damping isn't calculated, but taken as 0.1 eV. The transitions between bands are smeared by 0.1 eV, and their lifetimes, which would smooth peaks and dips, are left out.", "A reflectance is a flat surface's at normal incidence, and the colour is that of its mirror reflection in daylight. They and ε are means over polarisations. The film is free-standing and has that mean ε, and the sunlight is AM1.5G. The sphere is far smaller than the wavelength, and a value for a range is a mean over photon energy. The dip is the lowest clear local minimum from 390 to 750 nm, and its place is only rough.", "The lowest plasmon is taken as the first energy at which ε₁ rises through zero with an ε₂ under 2, or under 5 if that zero is sharp. The strongest peak of energy loss can lie far higher. Over 8 eV ε₁ often grazes zero, so the plasmon can be many eV wide, and another zero could have counted. Its energy hasn't been tested against measurement."], "structure": {"cell": {"a": 4.405, "c": 13.505}, "sites": [["V", "3a", 0, 0, 0], ["Mo", "6c", 0, 0, 0.2008], ["Mo", "6c", 0, 0, 0.3994]], "relaxed_in": "r²SCAN", "starting_structure": "a guess, made by putting other elements into another crystal's structure, and relaxing or resizing it with learned potentials"}, "values": {"unscreened_plasma_energy_of_free_electrons_eV": 7.15, "least_unscreened_plasma_energy_over_polarisations_eV": 7.07, "polarisation_of_plasmon_and_onset": "none, as they are those of the mean ε", "lowest_plasmon_eV": 11.12, "interband_onset_eV": null, "reflectance_percent": {"450 nm": 58, "550 nm": 59, "633 nm": 60, "650 nm": 61}, "permittivity_at_633_nm": {"ε1": -0.7, "ε2": 30}, "dip_in_reflectance": {"wavelength_nm": 400, "reflectance_percent": 55}, "interband_ε2": {"0.5 eV": 50, "0.75 eV": 27, "1 eV": 35, "1.25 eV": 39, "1.5 eV": 35, "2 eV": 29, "3 eV": 23, "5 eV": 17}, "plasmonic_quality_−ε1/ε2_at_633_nm": 0.02, "colour_CIELAB": {"L*": 82, "a*": -1, "b*": 1, "C*": 1}, "sunlight_absorbed_by_an_opaque_piece_percent": 34, "daylight_through_a_10_nm_film_percent": 14, "width_of_hyperbolic_range_eV": 0.0, "absorption_of_a_small_sphere_in_water_um2_per_um3": {"400 to 700 nm": 9.6, "700 to 1350 nm": 3.8}, "mean_interband_ε2_from_800_to_2500_nm": 35}, "ground_state": {"method": "r²SCAN", "program": "dft", "energy_above_hull_meV_per_atom": 1, "magnetic_order": "none"}, "notes_on_the_results": {"notes": ["The free electrons' plasma energy is 7.15 eV (7.2 across c and 7.1 along c). The mean ε₁ first rises through zero at 2.04 eV, but with an ε₂ of 29 that is too damped to count as a plasmon. The lowest zero that is sharp, or has little loss, is the plasmon at 11.12 eV.", "Up to 8 eV, the mean ε₂ of the transitions between bands has local peaks of 39 at 1.2 eV and 4.9 at 7.8 eV. It is already over 1 at 0.3 eV, the lowest energy that is looked at, so no onset is given. A clear window, in which it stays under 1 just above the plasmon, is looked for only where the plasmon lies under 5 eV.", "The absorption of a small sphere of it in water has no strong, clear peak between 0.5 and 5 eV, but rises to 22 μm² per μm³ by 5 eV. The sphere's plasmon needs ε₁ near −3.5 and a small ε₂.", "From 3.55 eV to 3.78 eV, ε₁ is negative for one polarisation and positive for another, and that is the widest of several such stretches. But to count as hyperbolic it has to be larger in size than ε₂ in both, and no such range is 0.05 eV wide. Within that stretch it comes nearest at 3.68 eV, where ε is −0.76 + 26i across c and 0.62 + 25i along c."]}, "run_times": {"this_property": ["r²SCAN single point with independent-particle optics (5 atoms, 800 k-points, 85 bands, k·p interpolation between the k-points): 76 s on 4 vCPUs (AMD EPYC)."]}}